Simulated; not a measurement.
{"formula": "CaMgGe2O6", "space_group": "C2/c", "property": "point defect", "of": {"defect": "N on O's site", "site": ["O", "8f", 0.1411, 0.0286, 0.0144]}, "method": {"name": "DD-RSH-CAM supercell at one k-point, with the atoms held where r²SCAN left them after a search in PBEsol, and corrected for its size", "program": "VASP 6.6.1, with our DFT code for the band gap and the permittivities, and pydefect 0.10.1 for the correction", "known_error": "Four deep acceptors' levels were 0.4 to 1.2 eV deeper than measured."}, "notes": ["The remaining notes are on the crystal's structure and ground state.", "The gap in r²SCAN is typically 20 to 30% too narrow, by our tests."], "caution": "Some of these results are doubtful; see the notes after them.", "structure": {"cell": {"a": 10.124, "b": 8.95, "c": 5.432, "beta": 105.28}, "sites": [["Ca", "4e", 0, 0.1949, 0.25], ["Mg", "4e", 0, 0.5886, 0.25], ["Ge", "8f", 0.2156, 0.0991, 0.7727], ["O", "8f", 0.1081, 0.4089, 0.1333], ["O", "8f", 0.1355, 0.2633, 0.6591], ["O", "8f", 0.1411, 0.0286, 0.0144]], "relaxed_in": "r²SCAN", "starting_structure": "a calculated one from the Materials Cloud three-dimensional crystals database, as copied in the data set Massive Atomic Diversity"}, "values": {"host_band_gap_eV": 7.15, "stable_charges": [3, 1, 0, -1], "further_charges_may_be_stable": true, "transition_levels": [{"charges": "+3/+1", "above_valence_band_eV": 2.12, "below_conduction_band_eV": 5.03}, {"charges": "+1/0", "above_valence_band_eV": 3.06, "below_conduction_band_eV": 4.1}, {"charges": "0/-1", "above_valence_band_eV": 3.54, "below_conduction_band_eV": 3.62}]}, "ground_state": {"method": "r²SCAN", "program": "our DFT code", "energy_above_hull_meV_per_atom": 0, "magnetic_order": "none"}, "notes_on_the_results": {"notes": ["Charges from +3 to −1 were calculated, in a supercell of 80 atoms whose images lie 10.1 Å apart. There, at one mean-value k-point, away from Γ, VASP relaxed 16 defect structures with PBEsol, and then, with r²SCAN, the best at each charge that the defect held. A relaxation stops, often at its first step in the second functional, once it is predicted to gain under 4 meV more in the first or 8 meV in the second, and that gain is counted. One that runs out of steps may have up to 50 meV left. The size correction (after Kumagai and Oba) uses a static permittivity of 8.4 to 9.5 by axis. Of three sites it is on the one that is lowest at a charge of −1, by 1.18 and 1.18 eV in PBEsol. Its other charges were started only there, and on another site its levels may differ.", "VASP then ran DD-RSH-CAM on five of the defect's structures and on the perfect cell, with the atoms held. Those are the states that were stable in r²SCAN or might become so, and the hybrid hasn't tested any other charge. The valence-band top is the perfect cell's highest level, moved by r²SCAN's step from its k-point to the true top, and the gap of 7.2 eV is DD-RSH-CAM's by our DFT code. DD-RSH-CAM's share of exact exchange falls from 100% at short range to 31% at long range, which is the inverse of the crystal's electronic permittivity, and is half way between at 0.3 Å.", "As the Fermi level rises through the gap, the defect's charge goes from +3 to +1, then 0, then −1. (+3/+1) lies 2.12 eV above the valence-band top and 5.03 eV below the conduction-band bottom. It takes more than one electron at once (negative U), and there the charge +2 lies 0.30 eV higher. (+1/0) lies 3.06 eV above the valence-band top and 4.10 eV below the conduction-band bottom. (0/−1) lies 3.54 eV above the valence-band top and 3.62 eV below the conduction-band bottom.", "Counting from the valence-band top, the study from r²SCAN's energies, in HSE06's gap of 5.2 eV, has (+3/+1) at 0.68 eV; (+1/0) at 1.61 eV; (0/−1) at 2.11 eV. That puts (+3/+1) 4.50 eV, (+1/0) 3.56 eV and (0/−1) 3.07 eV below HSE06's conduction-band bottom.", "At a charge of −1, it has 2 Ge at 1.79 Å and 2 Ca at 2.44 to 2.55 Å, where O had 2 Ge at 1.80 Å and 2 Ca at 2.62 to 2.65 Å. At a charge of 0, with one unpaired electron and 79% of the atoms' spin on one N, it has 2 Ge at 1.86 Å and 1 Ca at 2.48 Å, where O had 2 Ge at 1.80 Å and 2 Ca at 2.62 to 2.65 Å (of which 1 Ca is now 3.03 Å away), and lies 0.3 Å off the site. At a charge of +1, it has 1 O at 1.51 Å, 2 Ge at 1.92 Å and 1 Ca at 2.53 Å, where O had 2 Ge at 1.80 Å and 2 Ca at 2.62 to 2.65 Å (of which 1 Ca is now 3.64 Å away), and lies 0.9 Å off the site, and one O atom has moved 0.7 Å towards the defect's site. At a charge of +3, it has 2 O at 1.42 to 1.48 Å, where O had 2 Ge at 1.80 Å and 2 Ca at 2.62 to 2.65 Å (of which 2 Ca are now 3.12 to 3.80 Å away and 2 Ge are now 2.02 to 2.52 Å away), and lies 1.2 Å off the site, and one Ge atom has moved 1.0 Å away from the defect's site.", "At a charge of +2, DD-RSH-CAM leaves a force of 1.2 eV/Å, net of any in the perfect cell, on an atom of a localised state that misses being stable by 0.30 eV, so that state might gain up to some tenths of an eV by relaxing.", "No charge more positive than +3 was calculated, though it may reach one, so a level may be missing. Only the nearest neighbours are listed, so longer bonds may be left out.", "In the study in r²SCAN, the last hole at a charge of +3 is bound hardly more deeply, if at all, than one that traps itself in the perfect crystal, which gains 0.79 eV with its self-interaction avoided. So it may belong or pass to the host, and that charge may not be stable. In our tests on nine oxides of Zn, Cd or main-group metals, DD-RSH-CAM's gap was always wider than the measured one, by 0.7 eV on average. So this gap may be too wide, and levels may lie nearer one edge or both than is given."]}, "run_times": {"this_property": ["Our DFT code, r²SCAN DFPT permittivity and Born charges with their ground state (20 atoms, 48 k-points, further k-points of its own for the field's response): 20 s on 16 vCPUs (AMD EPYC).", "Our DFT code, RPA@r²SCAN dielectric matrix at one q-point with its ground state (20 atoms, 2 k-points, 990 empty bands, 150 eV screening cutoff): 21 s on 16 vCPUs (AMD EPYC).", "Our DFT code, DD-RSH-CAM single point (20 atoms, 30 k-points): 63 s on 16 vCPUs (AMD EPYC).", "Our DFT code, DD-RSH-CAM's screened stand-in single point with band energies (20 atoms, 30 k-points, bands at 1 k-point): 75 s on 16 vCPUs (AMD EPYC).", "Our DFT code, r²SCAN single point (20 atoms, 48 k-points): 13 s on 4 vCPUs (AMD EPYC).", "Our DFT code, HSE06 single point with band energies (20 atoms, 30 k-points, bands at 1 k-point): 58 s on 16 vCPUs (AMD EPYC).", "Our DFT code, r²SCAN single point with band energies (20 atoms, 90 k-points, bands at 4 k-points): 18 s on 4 vCPUs (AMD EPYC).", "Our DFT code, r²SCAN DFPT Γ-point phonons, permittivity and Born charges with their ground state (20 atoms, 48 k-points, further k-points of its own for the field's response): 53 s on 16 vCPUs (Intel Xeon).", "pydefect, finite-size charge corrections, 21 runs: 1 to 3 s each on 4 vCPUs (AMD EPYC), summing to 42 s.", "Its runs, timed or not, include those on the perfect crystal, and the semilocal search for the defect's structures."]}}